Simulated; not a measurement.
{"material": "amorphous Nb₆₆Ti₂₁Ta₁₃ oxide", "nominal_atomic_percent": {"Nb": 19.44, "O": 70.54, "Ta": 3.83, "Ti": 6.19}, "how_its_cells_were_made": "The learned potential PET-MAD-S 1.6 cooled 6 melts of about 101 atoms (starting temperature 3300 to 3700 K) at 74 to 81 K/ps, with its pressure corrected to DFT's, to 45% of their starting temperature, and then to 300 K in a few ps. VASP, in r²SCAN+rVV10 without spin, then relaxed each glass's atoms and volume at 0 K. Springs kept the hot anions from pairing. So fast a quench leaves more disorder than a real glass has, and the composition may really crystallise or unmix.", "cell": "Number 1 of 6. One cell's values scatter about the glass's.", "atoms_in_the_cell": {"Nb": 20, "O": 72, "Ta": 4, "Ti": 6}, "structure": {"method": "A learned potential's quench, last relaxed in r²SCAN+rVV10 by our DFT code.", "cubic_cell_side_angstrom": 11.379, "positions_angstrom": {"Nb": [[3.7, 5.08, 5.64], [10.49, 5.07, 7.2], [0.44, 2.1, 10.75], [6.94, 0.41, 2.95], [7.67, 10.09, 6.23], [2.36, 7.9, 3.71], [5.51, 5.55, 10.67], [10.08, 2.2, 5.45], [1.73, 3.26, 7.54], [7.52, 3.49, 8.29], [8.41, 6.36, 1.61], [5.97, 8.89, 3.23], [5.87, 10.82, 11.02], [0.38, 5.16, 4.2], [0.84, 8.11, 0.3], [3.92, 8.66, 0.31], [2.3, 4.62, 0.26], [7.74, 7.09, 8.27], [9.24, 0.64, 8.42], [6.65, 2.1, 5.6]], "O": [[2.57, 11.31, 4.82], [4.31, 8.29, 3.71], [5.72, 1.06, 10.2], [9.67, 10.4, 0.67], [7.49, 11.36, 7.58], [10.68, 2.35, 0.91], [0.03, 8.75, 1.82], [5.08, 1.01, 5.65], [11.34, 2.89, 6.94], [5.38, 5.88, 5.56], [10.04, 0.56, 6.74], [2.6, 2.06, 6.42], [2.84, 6.72, 5.15], [9.35, 2.37, 3.71], [4.36, 6.89, 0.24], [8.36, 7.62, 9.86], [1.72, 4.33, 5.12], [7.19, 8.66, 7.46], [8.03, 6.72, 5.44], [5.54, 9.23, 1.32], [5.91, 6.62, 9.32], [5.4, 10.95, 3.23], [1.41, 11.31, 2.4], [3.95, 11.12, 0.66], [6.51, 3.92, 10.01], [1.22, 9.1, 4.52], [8.04, 1.97, 9.5], [11.04, 6.5, 5.51], [6.88, 7.24, 3.03], [8.42, 2.39, 6.69], [1.5, 6.34, 0.37], [3.33, 4.57, 7.34], [11.23, 4.1, 2.84], [0.23, 1.29, 4.77], [7.64, 0.48, 4.93], [3.72, 4.71, 10.44], [7.12, 3.88, 5.11], [5.6, 4.96, 3.03], [6.06, 2.78, 7.3], [0.78, 5.11, 7.9], [10.38, 10.49, 3.59], [3.15, 4.48, 2.0], [6.4, 9.39, 5.05], [9.6, 10.39, 9.14], [1.77, 2.44, 9.13], [5.38, 3.04, 0.91], [7.23, 5.25, 7.77], [9.42, 4.11, 8.37], [0.71, 4.05, 10.83], [8.37, 5.08, 3.12], [2.65, 8.48, 1.86], [6.82, 0.67, 1.05], [9.54, 7.66, 3.35], [9.52, 6.71, 7.59], [1.23, 0.46, 11.28], [10.2, 4.23, 5.37], [8.79, 8.11, 0.98], [1.23, 6.5, 3.13], [9.65, 5.2, 0.98], [2.38, 2.57, 0.49], [3.45, 1.74, 2.87], [4.16, 3.46, 4.66], [4.79, 9.47, 10.2], [6.21, 2.16, 3.49], [10.86, 8.3, 10.5], [8.1, 2.93, 0.99], [9.31, 9.3, 5.84], [7.45, 10.08, 10.55], [6.9, 5.87, 0.55], [2.24, 8.99, 10.79], [7.81, 10.03, 2.82], [10.62, 1.57, 9.46]], "Ta": [[6.91, 5.57, 4.36], [2.61, 0.84, 1.23], [0.77, 10.98, 4.09], [4.64, 3.42, 2.6]], "Ti": [[9.67, 9.45, 2.23], [9.57, 7.6, 5.12], [6.83, 2.35, 11.22], [9.18, 9.28, 10.68], [9.62, 3.41, 1.96], [3.49, 1.44, 4.94]]}}, "density": {"method": "The volume that VASP's r²SCAN+rVV10 gave after the learned potential's quench.", "known_error": "It was 4% from the measured density (root mean square) in 45 oxide glasses and dense films.", "g_per_cm3": 4.53}, "thermal_conductivity": {"method": "Calculated by the harmonic theory of Allen and Feldman, in r²SCAN+rVV10 without spin, by our plane-wave PAW DFT code. That relaxed the cell's atoms again at its volume, to 0.003 eV/Å, and found its force constants by perturbation theory, at 500 eV and Γ. They were interpolated to 4×4×4 wavevectors, with the long-ranged forces of the Born charges. A mode's diffusivity sums its couplings to the others by the heat flux, and we gave that sum's delta function a Gaussian's standard deviation of 1.1 meV, which is four spacings of the lower half of the modes. The modes have Bose–Einstein statistics, and the structure is frozen at every temperature. Anharmonicity, the long free paths of sound waves, any electrons' heat and a film's interfaces are left out.", "known_error": "It usually reads low, and it failed its check on films. For about 55 bulk oxide glasses at room temperature, it gave a median 0.8 of the measured value, and 0.65 to 1.1 for eight in ten. About a quarter of those were measured as diffusivities, which we multiplied by our own heat capacities. For 19 oxide and nitride films the median was 0.8 too, but that range was 0.5 to 1.6, and it predicted the changes between one laboratory's films no better than assuming none. In–Zn and In–Ga–Zn oxides read 0.45 to 0.75, and no oxide of Hf or Zr could be checked. Other temperatures are nearly unchecked, and the cold values can be much lower still, as Si₃N₄'s was at 100 K.", "at_300_k_w_per_m_k": 0.729, "along_x_y_and_z_at_300_k_w_per_m_k": [0.784, 0.735, 0.668], "by_temperature_w_per_m_k": {"100 K": 0.37, "150 K": 0.509, "200 K": 0.607, "250 K": 0.677, "300 K": 0.729, "400 K": 0.796, "500 K": 0.836, "600 K": 0.861}}, "dielectric_response": {"method": "Perturbation theory in r²SCAN+rVV10 by our DFT code, on a shifted 2×2×2 mesh, with the ions' part from the harmonic modes at Γ. One soft mode can dominate that part in a cell.", "known_error": "These weren't themselves checked against measurements. In 356 oxide cells both constants were a median 2% above those of a method in VASP, whose static constant erred by about 25% against measured oxides. That one was 1.6 to 1.8 times too high for five of nine films with much La or Zr, and only 0.4 to 0.6 of the four highest measured constants, those of Nb₂O₅, SrTa₂O₆, LaLuO₃ and a bismuth borate.", "electronic_dielectric_constant": 4.51, "static_dielectric_constant": 26.4, "mean_born_charges_e": {"Nb": 6.11, "O": -2.53, "Ta": 6.46, "Ti": 5.72}}, "run_times": ["r²SCAN+rVV10 relaxation, perturbation theory with a field and Allen–Feldman sums in our DFT code (102 atoms): 585 s on 16 vCPUs (AMD EPYC)."]}